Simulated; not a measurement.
{"step": "CHCHCHCHCHO* + O* → CHCHCCHCHO* + OH*", "face": "Cu(111)", "about": "Part of a network of reactions for the thermal atomic layer deposition of Cu on itself. The slab was cut from the crystal at rev-vdW-DF2's lattice (a = 3.608 Å), and is 6.2 Å thick, with its lowest 50% of atoms held. In rev-vdW-DF2's tests of this slab with Cl, CO and an adatom, a finer k-mesh than the energies' moved an energy of adsorption by up to 0.02 eV (1.4%), a wider cell (where the site was the same) by 0.03 eV (2.2%), and more held layers by 0.04 eV (3.0%), where the percentages are of those energies' mean size.", "method": "Plane-wave PAW DFT in our DFT code. rev-vdW-DF2 made the structures and vibrations, from starts that learned potentials proposed, and r²SCAN+rVV10, optB88-vdW and RPBE are single points on those structures. optB88-vdW is close kin to rev-vdW-DF2, so their agreement shows little, and RPBE has no dispersion, so it binds large fragments too weakly. A star marks what is adsorbed. Each fragment is alone in its cell on a clean face, where a film that grows is crowded and rough. Energies are electronic, with no zero-point energy unless they say so. The slab is Cu64, with its lowest 32 atoms held, in a cell of 0.90 nm² by 22.5 Å, with a dipole correction. Its k-mesh is 2×2 shifted for structures and 4×4 shifted for energies, which are extrapolated from a Gaussian smearing of 0.2 eV. Each energy had a search for lower electronic states. rev-vdW-DF2's also tested for a magnet, and the other methods have spin only where it found one. Wavenumbers are with the slab held still, so by the reduced mass the stretch of a bond to one of its atoms is too low, by up to about half where that atom is much the lighter. Reactants and products are each at their lowest found, and apart, from runs that aren't among those timed here. Atoms count as bonded within 1.22 times the sum of their covalent radii plus 0.1 Å, and hollows of different stacking aren't told apart.", "search": "The learned potential PET-MAD began 18 scans and 40 guesses with the bonds half made, and refined the lowest, which it also tried at 24 other places. Another learned potential climbed from 32 copies of the lowest tops. DFT tried 3 of the lowest paths, and a lower one may exist. Moves between sites and conformers are taken to be faster than the step. One calculator jumped between all these structures, which is the likely cause of any warning on its trajectory's energy.", "known_errors": ["Against 15 barriers of small molecules on Ru, Rh, Ir and NiAl, derived from measurements (three are those of functionals that match molecular beams, one of them RPBE), the mean absolute error was 0.41 eV (46% of the mean size) in rev-vdW-DF2, 0.50 (55%) in r²SCAN+rVV10, 0.35 (39%) in optB88-vdW and 0.16 (18%) in RPBE. On average rev-vdW-DF2 put the 7 from the gas 0.56 eV (77%) too low, the 5 splittings on the surface 0.29 eV (31%) too low and the 3 recombinations 0.28 eV (22%) too high. In rev-vdW-DF2, 29 differences between them of over 0.2 eV (0.87 on average) were 58% off, and 86% had the right sign. So rev-vdW-DF2 missed our pass mark (0.2 eV and 25%, with differences under 50% off and 85% right in sign). RPBE met it. Trends between faces are barely tested. No measured case had a halogen, a precursor or a large ligand, or was on Mo or a silicide.", "A random 162 steps were searched again on PET-MAD alone, about three times as hard and from another seed. In rev-vdW-DF2 its top was over 0.1 eV lower (about 14% of a typical barrier) in 24, and that much higher in 11. Only 10 of the lower ones were converged saddles that lead to the products, and those were at most 0.5 eV lower.", "As a test of the program alone, VASP made r²SCAN+rVV10 single points on the same structures for 1099 steps of smaller fragments without spin. Its barriers differed from our DFT code's by a mean 0.004 eV (0.6% of their mean size), and by at most 0.03."], "outcome": "The top is a saddle that was converged on DFT's forces, with a negative curvature along its mode. DFT relaxations from its two sides gave the structures before and after it. Those could stop at 0.05 eV/Å, so either may be a shelf and no true minimum.", "top_above_the_reactants_eV": {"rev-vdW-DF2": 0.79, "r²SCAN+rVV10": 0.89, "optB88-vdW": 0.82, "RPBE": 0.8, "range": "0.10 eV, 12% of their mean size (0.10 eV without RPBE)"}, "reaction_energy_eV": {"rev-vdW-DF2": -0.13, "r²SCAN+rVV10": -0.18, "optB88-vdW": -0.1, "RPBE": -0.1, "range": "0.08 eV, 63% of their mean size (0.08 eV without RPBE)", "signs": "agree"}, "rates": {"about": "By transition-state theory, at kT/h over the highest in free energy of the top and the two sides, with no tunnelling, diffusion or count of equivalent paths. Where two fragments meet, a constant is per site, and is to be multiplied by both coverages. The adsorbate's atoms vibrate harmonically on a rigid slab, with imaginary modes and those under 50 cm⁻¹ raised to that, which understates the entropy of what is loosely bound.", "°C": [200, 300, 400], "forward": {"rev-vdW-DF2_zero_point_change_to_the_top_eV": -0.14, "rev-vdW-DF2_prefactor_over_the_top_at_300_°C_per_s": "8.1e+12", "log10_rate_constant_per_s": {"rev-vdW-DF2": [5.9, 7.2, 8.1], "r²SCAN+rVV10": [4.9, 6.3, 7.4], "optB88-vdW": [5.5, 6.9, 7.8], "RPBE": [5.8, 7.0, 8.0], "range": [1.0, 0.9, 0.7], "range_without_RPBE": [1.0, 0.9, 0.7]}}, "backward": {"rev-vdW-DF2_zero_point_change_to_the_top_eV": -0.12, "rev-vdW-DF2_prefactor_over_the_top_at_300_°C_per_s": "4.3e+12", "log10_rate_constant_per_s": {"rev-vdW-DF2": [4.2, 5.7, 6.7], "r²SCAN+rVV10": [2.6, 4.4, 5.6], "optB88-vdW": [4.1, 5.6, 6.6], "RPBE": [4.3, 5.7, 6.8], "range": [1.7, 1.3, 1.2], "range_without_RPBE": [1.6, 1.3, 1.1]}}}, "in_rev-vdW-DF2": {"apart": {"CHCHCHCHCHO*": "C to 3 Cu; C to 1 Cu (×2); O to 1 Cu", "O*": "O to 3 Cu", "CHCHCCHCHO*": "C to 3 Cu; C to 1 Cu (×2); C to 2 Cu; O to 1 Cu", "OH*": "O to 3 Cu"}, "along_the_path": {"before": {"eV_against_the_top_on_the_structures_mesh": -0.64, "parting_C5–H6_Å": 1.1, "forming_H6–O12_Å": 2.09, "bonded": "C to 3 Cu; C to 1 Cu (×2); O to 1 Cu; O to 3 Cu"}, "top": {"eV_against_the_top_on_the_structures_mesh": 0.0, "parting_C5–H6_Å": 1.41, "forming_H6–O12_Å": 1.28, "bonded": "C to 3 Cu; C to 1 Cu (×3); O to 1 Cu; O to 3 Cu"}, "after": {"eV_against_the_top_on_the_structures_mesh": -0.68, "parting_C5–H6_Å": 2.71, "forming_H6–O12_Å": 0.98, "bonded": "C to 3 Cu (×2); C to 1 Cu (×2); O to 1 Cu; O to 2 Cu"}}, "at_the_top": {"bonds_to_the_slab_Å": {"C1–Cu(s)": [1.97, 2.18, 2.27], "C3–Cu(s)": [2.23], "C5–Cu(s)": [2.14], "C7–Cu(s)": [2.24], "O11–Cu(s)": [2.0], "O12–Cu(s)": [1.92, 1.93, 2.2]}, "own_bonds_Å": {"C1–C3": 1.4, "C3–C5": 1.44, "C5–C7": 1.44, "C7–C9": 1.42, "C9–O11": 1.27}, "bader_charge_e": -1.73, "bader_charges_e": {"C1": -0.37, "C3": -0.07, "C5": -0.31, "C7": -0.12, "C9": 0.76, "O11": -1.12, "O12": -1.01}, "work_function_eV": {"clean": 5.02, "with_it": 4.69}, "d_band_centre_of_the_bonded_atoms_when_clean_eV": -2.44, "largest_move_of_a_slab_atom_Å": 0.16, "wavenumbers_cm-1": "1498i 84 96 147 162 212 246 269 296 319 345 363 423 447 509 548 725 744 813 897 909 997 1047 1145 1180 1212 1237 1300 1317 1376 1407 1460 2892 2904 2952 3004", "structure_Å": "C1 0.00 0.00 1.57; H2 -0.87 -0.38 2.14; C3 1.22 -0.34 2.17; H4 1.19 -1.03 3.03; C5 2.52 0.18 1.81; H6 2.56 1.58 1.72; C7 3.65 -0.54 2.32; H8 3.47 -1.47 2.89; C9 4.97 -0.03 2.44; H10 5.68 -0.64 3.04; O11 5.40 1.07 1.96; O12 2.51 2.80 1.35; Cu(s) -1.34 -0.99 0.02; Cu(s) 1.17 -1.05 0.06; Cu(s) -0.13 1.25 0.06; Cu(s) 2.53 1.14 -0.10; Cu(s) 3.78 -1.04 0.14; Cu(s) 5.12 1.29 -0.01; Cu(s) 3.82 3.49 0.11; Cu(s) 1.17 3.46 0.13"}}, "run_times": ["a search for a fragment's poses with the learned potential PET-MAD (75 atoms): 730 s on 16 vCPUs (Intel Xeon).", "a search for a step's saddles with the learned potential PET-MAD (76 atoms): 931 s on 16 vCPUs (Intel Xeon).", "rev-vdW-DF2 search for a saddle and its ends in our DFT code, with the learned potential PET-MAD choosing the steps (76 atoms): 1,001 s on 16 vCPUs (Intel Xeon).", "rev-vdW-DF2 relaxation of a slab in our DFT code (64 atoms): 33 s on 16 vCPUs (AMD EPYC).", "rev-vdW-DF2 single point on a slab in our DFT code, with a search for lower electronic states, 3 runs (64 to 76 atoms): 61 to 1,415 s each on 16 vCPUs (AMD EPYC, Intel Xeon).", "r²SCAN+rVV10 single point on a slab in our DFT code, with a search for lower electronic states, 2 runs (64 to 76 atoms): 156 to 250 s each on 16 vCPUs (AMD EPYC).", "optB88-vdW single point on a slab in our DFT code, with a search for lower electronic states, 2 runs (64 to 76 atoms): 51 to 78 s each on 16 vCPUs (AMD EPYC).", "RPBE single point on a slab in our DFT code, with a search for lower electronic states, 2 runs (64 to 76 atoms): 42 to 57 s each on 16 vCPUs (AMD EPYC).", "searches for saddles and their ends with a learned potential, and not DFT (76 atoms): 6 s on one shared H100.", "rev-vdW-DF2 force constants of an adsorbate by finite differences in our DFT code, 2 runs (76 atoms): 583 to 586 s each on 16 vCPUs (AMD EPYC)."]}